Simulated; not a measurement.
{"formula": "SrCu2GeSe4", "space_group": "Ama2", "property": "point defect", "of": {"defect": "Cu on Sr's site"}, "method": {"name": "HSE06 supercell at one k-point, with the atoms held where r²SCAN left them after a search in PBEsol, and corrected for its size", "program": "VASP 6.6.1, with our DFT code for the band gap and the permittivities, and pydefect 0.10.1 for the correction"}, "notes": ["Charges from +1 to −3 were calculated, in a supercell of 48 atoms whose images lie 10.8 Å apart. There, at one mean-value k-point, away from Γ, VASP relaxed 20 defect structures with PBEsol, and then, with r²SCAN, the best at each charge that the defect held. A relaxation stops, often at its first step in the second functional, once it is predicted to gain under 4 meV more in the first or 8 meV in the second, and that gain is counted. One that runs out of steps may have up to 50 meV left. The size correction (after Kumagai and Oba) uses a static permittivity of 11.5 to 12.7 by axis.", "VASP then ran HSE06 on four of the defect's structures and on the perfect cell, with the atoms held. Those are the states that were stable in r²SCAN or might become so, with any other spin that lay lowest in PBEsol but that neither of the two could hold, and the hybrid hasn't tested any other charge. The valence-band top is the perfect cell's highest level, moved by r²SCAN's step from its k-point to the true top, and the gap of 1.7 eV is HSE06's by our DFT code.", "Where Cu has a partly filled d or f shell, its levels are less sure, since its structures and spins come from semilocal functionals, and a hybrid too can misplace such a shell.", "The remaining notes are on the crystal's structure and ground state.", "r²SCAN puts Cu's and Ag's filled d levels too high, so such a compound's gap is typically 0.6 to 1.1 eV too narrow, and can close."], "caution": "Some of these results are doubtful; see the notes after them.", "values": {"host_band_gap_eV": 1.7, "stable_charges": [0, -1], "transition_levels": [{"charges": "0/-1", "above_valence_band_eV": null, "below_conduction_band_eV": null}]}, "structure": {"cell": {"a": 10.763, "b": 10.816, "c": 6.57}, "sites": [["Sr", "4a", 0, 0, 0], ["Cu", "8c", 0.1301, 0.2189, 0.4054], ["Ge", "4b", 0.25, 0.3536, 0.903], ["Se", "4b", 0.25, 0.0522, 0.2451], ["Se", "4b", 0.25, 0.3934, 0.2587], ["Se", "8c", 0.0765, 0.2471, 0.7589]], "relaxed_in": "r²SCAN", "starting_structure": "a calculated one from the Materials Project"}, "ground_state": {"method": "r²SCAN", "program": "our DFT code", "energy_above_hull_meV_per_atom": 12, "magnetic_order": "none"}, "notes_on_the_results": {"notes": ["A carrier is widely spread in the hybrid. In so small a cell its exchange with itself and the size correction then make its level too deep, so that isn't settled. In our tests such acceptors came out 0.15 to 0.35 eV deeper than measured.", "As the Fermi level rises through the gap, the defect's charge goes from 0 to −1. (0/−1) isn't settled, and came out 0.20 eV above the valence-band top and 1.49 eV below the conduction-band bottom. No positive state was found to be stable in the gap (though the crossing (+1/0) lies only 0.15 eV inside the valence band).", "Counting from the valence-band top, the study from r²SCAN's energies, in the same gap, has (0/−1) shallow, about 0.09 eV from the valence-band top by a hydrogen-like model.", "At a charge of −1, it has 4 Se at 2.38 to 2.61 Å, 1 Ge at 2.87 Å and 1 Cu at 3.92 Å, where Sr had 8 Se at 3.19 to 3.33 Å and 4 Cu at 3.40 to 3.83 Å (of which 3 Cu are now 4.22 to 6.20 Å away and 5 Se are now 4.62 to 5.84 Å away), and lies 2.8 Å off the site. At a charge of 0, with one unpaired electron, it has 4 Se at 2.37 to 2.63 Å, 1 Ge at 2.88 Å and 1 Cu at 3.91 Å, where Sr had 8 Se at 3.19 to 3.33 Å and 4 Cu at 3.40 to 3.83 Å (of which 3 Cu are now 4.21 to 6.18 Å away and 5 Se are now 4.62 to 5.83 Å away), and lies 2.8 Å off the site.", "At a charge of 0 a carrier has a wide orbital, which in so small a cell gains up to 0.11 eV too much by exchange with itself, so it may be bound that much less.", "At a charge of −1 and 0 it has moved so far that it is really an interstitial beside a vacancy. Only the nearest neighbours are listed, so longer bonds may be left out."], "on_the_method": {"known_error": "This sort of defect wasn't checked systematically, but donors' levels deeper than 0.1 eV were 0.3 eV from measured ones on average, and anion vacancies' 0.5 eV."}}, "run_times": {"this_property": ["Our DFT code, r²SCAN single point (16 atoms, 32 k-points): 11 s on 4 vCPUs (Intel Xeon 6975P-C).", "Our DFT code, HSE06 single point with band energies (16 atoms, 63 k-points, bands at 3 k-points): 6.8 min on 16 vCPUs (Intel Xeon).", "Our DFT code, r²SCAN single point with band energies (16 atoms, 63 k-points, bands at 4 k-points): 29 s on 4 vCPUs (Intel Xeon).", "Our DFT code, r²SCAN DFPT Γ-point phonons, permittivity and Born charges with their ground state (16 atoms, 75 k-points, 320-point k-mesh for the density and further k-points of its own for the field's response): 8.2 min on 16 vCPUs (AMD EPYC).", "pydefect, finite-size charge corrections, 23 runs: 2 to 4 s each on 4 vCPUs, summing to 57 s.", "Its runs, timed or not, include those on the perfect crystal, and the semilocal search for the defect's structures."]}}